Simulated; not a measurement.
{"formula": "Na3As", "space_group": "Fm-3m", "property": "refractive index and optical absorption", "method": {"name": "r²SCAN by independent particles, moved to HSE06's gap, without excitons, local fields, phonons or spin–orbit coupling", "program": "dft", "known_error": "In our tests on 54 crystals with direct gaps over 1.2 eV, it missed the refractive index measured below the gap by 3% on average, while Abbe numbers were about a quarter too high, and absorption near the edge was often only half the measured."}, "notes": ["The remaining notes are on the crystal's structure and ground state.", "A real form can lie above another if it is made at high pressure or temperature. DFT can also misrank two forms, as r²SCAN puts rutile above anatase, and hcp Co above bcc."], "caution": "Some of these results are doubtful; see the notes after them.", "structure": {"cell": {"a": 7.075}, "sites": [["Na", "4a", 0, 0, 0], ["Na", "8c", 0.25, 0.25, 0.25], ["As", "4b", 0.5, 0.5, 0.5]], "relaxed_in": "r²SCAN", "starting_structure": "a calculated one from the Materials Project"}, "values": {"refractive_index_at_long_wavelengths": 2.82, "electronic_permittivity": 7.95, "refractive_index_at_589_nm": 3.2, "abbe_number": null, "onset_of_direct_absorption_at_1_per_μm_eV": 0.92, "onset_above_band_gap_eV": 0.05, "onset_of_direct_absorption_at_10_per_μm_eV": 2.37, "direct_absorption_at_589_nm_per_μm": 8.1, "efficiency_of_an_ideal_solar_cell_0.5_μm_thick_by_direct_absorption_percent": 27.0}, "ground_state": {"method": "r²SCAN", "program": "dft", "energy_above_hull_meV_per_atom": 43, "magnetic_order": "none"}, "notes_on_the_results": {"notes": ["The least direct gap is 0.87 eV, as in HSE06. That is also its band gap.", "The transition across r²SCAN's least direct gap, at Γ, is allowed: its Kane energy 2|p|²/m is 8.72 eV, as a mean over polarisations. That is summed over the 3 transitions within about 0.03 eV of the lowest.", "Up to 8 eV, the mean ε₂, smoothed by 0.1 eV, has peaks of 14 at 3.2 eV and 11 at 4.8 eV.", "Light of 589 nm lies above the direct gap, so the index there is the real part of a complex one, which we haven't tested and which can change fast with the wavelength. The index rises by 0.5606 from 656 to 486 nm, for an Abbe number of 3.9, which doesn't count, since the crystal absorbs at or near those wavelengths.", "Sunlight (AM1.5G) offers 52.1 mA/cm² above the band gap of 0.87 eV, of which a film 500 nm thick on a mirror, with no reflection at its front, absorbs 50.1. With only the radiative loss of a perfect absorber with that gap, a film's efficiency would be 27.0%.", "Spin–orbit coupling, which is left out, narrows the band gap by 0.07 eV, and may move the onsets by as much.", "The onsets share the error of HSE06's gap. In our tests on 27 semiconductors to which it gave under 1 eV, HSE06 missed the measured gap by 0.2 eV on average.", "The remaining notes are on the crystal's structure and ground state.", "The crystal lies 43 meV per atom above another structure of this formula, one from the Materials Project in space group P6_3cm.", "At its size, the gap in r²SCAN is typically 20 to 40% too narrow, by our tests, and can be under half the real one."]}, "run_times": {"this_property": ["HSE06 single point with band energies (4 atoms, 6×6×6 k-mesh, bands at 1 k-point): 8 s on 16 vCPUs (AMD EPYC).", "r²SCAN single point with independent-particle optics (4 atoms, 7×7×7 k-mesh, 39 bands, k·p interpolation between the k-points): 14 s on 4 vCPUs (AMD EPYC).", "r²SCAN single point with independent-particle optics (4 atoms, 7×7×7 k-mesh, 1 k-point for the optics, 7 empty bands): 4 s on 4 vCPUs (AMD EPYC).", "Together these used 3.3 vCPU-minutes."]}}